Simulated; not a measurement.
{"step": "HCl* + O* → OH* + Cl*", "face": "tetragonal WSi₂(112)", "about": "Part of a network of reactions for the thermal atomic layer deposition of WSi2 on itself. The slab was cut from the crystal at rev-vdW-DF2's lattice (a = 3.226, c = 7.858 Å), and is 8.4 Å thick, with its lowest 57% of atoms held and Si outermost. In rev-vdW-DF2 it had the lowest surface energy of 19 endings of 9 low-index faces that aren't polar, each in its smallest cell, at chemical potentials midway between those of the film's equilibria with its two neighbouring solids. In rev-vdW-DF2's tests of this slab with Cl, CO and an adatom, a finer k-mesh than the energies' moved an energy of adsorption by up to 0.005 eV (0.3%), a wider cell (where the site was the same) by 0.04 eV (2.4%), and more held layers by 0.09 eV (5.5%), where the percentages are of those energies' mean size. Its outer atoms shift off their symmetric places, in patterns that lie within 0.02 eV a cell of one another. The film is taken to be this form of the crystal, though it may grow in another, or be amorphous.", "method": "Plane-wave PAW DFT in our DFT code. rev-vdW-DF2 made the structures and vibrations, from starts that learned potentials proposed, and r²SCAN+rVV10, optB88-vdW and RPBE are single points on those structures. optB88-vdW is close kin to rev-vdW-DF2, so their agreement shows little, and RPBE has no dispersion, so it binds large fragments too weakly. A star marks what is adsorbed. Each fragment is alone in its cell on a clean face, where a film that grows is crowded and rough. Energies are electronic, with no zero-point energy unless they say so. The slab is W24Si60, with its lowest 48 atoms held, in a cell of 1.24 nm² by 25 Å, with a dipole correction. Its k-mesh is 2×2 shifted for structures and 3×3 for energies, which are extrapolated from a Gaussian smearing of 0.2 eV. Each energy had a search for lower electronic states. rev-vdW-DF2's also tested for a magnet, and the other methods have spin only where it found one. Wavenumbers are with the slab held still, so by the reduced mass the stretch of a bond to one of its atoms is too low, by up to about half where that atom is much the lighter. Reactants and products are each at their lowest found, and apart, from runs that aren't among those timed here. Atoms count as bonded within 1.22 times the sum of their covalent radii plus 0.1 Å, and hollows of different stacking aren't told apart.", "search": "The learned potential PET-MAD began 18 scans and 40 guesses with the bonds half made, and refined the lowest, which it also tried at 24 other places. Another learned potential climbed from 32 copies of the lowest tops. DFT tried 3 of the lowest paths, and a lower one may exist. Moves between sites and conformers are taken to be faster than the step. One calculator jumped between all these structures, which is the likely cause of any warning on its trajectory's energy.", "known_errors": ["Against 15 barriers of small molecules on Ru, Rh, Ir and NiAl, derived from measurements (three are those of functionals that match molecular beams, one of them RPBE), the mean absolute error was 0.41 eV (46% of the mean size) in rev-vdW-DF2, 0.50 (55%) in r²SCAN+rVV10, 0.35 (39%) in optB88-vdW and 0.16 (18%) in RPBE. On average rev-vdW-DF2 put the 7 from the gas 0.56 eV (77%) too low, the 5 splittings on the surface 0.29 eV (31%) too low and the 3 recombinations 0.28 eV (22%) too high. In rev-vdW-DF2, 29 differences between them of over 0.2 eV (0.87 on average) were 58% off, and 86% had the right sign. So rev-vdW-DF2 missed our pass mark (0.2 eV and 25%, with differences under 50% off and 85% right in sign). RPBE met it. Trends between faces are barely tested. No measured case had a halogen, a precursor or a large ligand, or was on Mo or a silicide.", "A random 162 steps were searched again on PET-MAD alone, about three times as hard and from another seed. In rev-vdW-DF2 its top was over 0.1 eV lower (about 14% of a typical barrier) in 24, and that much higher in 11. Only 10 of the lower ones were converged saddles that lead to the products, and those were at most 0.5 eV lower.", "As a test of the program alone, VASP made r²SCAN+rVV10 single points on the same structures for 1099 steps of smaller fragments without spin. Its barriers differed from our DFT code's by a mean 0.004 eV (0.6% of their mean size), and by at most 0.03."], "outcome": "The top is a saddle that was converged on DFT's forces, with a negative curvature along its mode. DFT relaxations from its two sides gave the structures before and after it. Those could stop at 0.05 eV/Å, so either may be a shelf and no true minimum.", "top_above_the_reactants_eV": {"rev-vdW-DF2": -0.06, "r²SCAN+rVV10": -0.02, "optB88-vdW": -0.03, "RPBE": 0.11, "range": "0.17 eV, of values near zero (0.04 eV without RPBE)"}, "reaction_energy_eV": {"rev-vdW-DF2": -1.72, "r²SCAN+rVV10": -1.84, "optB88-vdW": -1.69, "RPBE": -1.9, "range": "0.21 eV, 12% of their mean size (0.15 eV without RPBE)", "signs": "agree"}, "rates": {"about": "By transition-state theory, at kT/h over the highest in free energy of the top and the two sides, with no tunnelling, diffusion or count of equivalent paths. Where two fragments meet, a constant is per site, and is to be multiplied by both coverages. The adsorbate's atoms vibrate harmonically on a rigid slab, with imaginary modes and those under 50 cm⁻¹ raised to that, which understates the entropy of what is loosely bound.", "°C": [200, 300, 400], "forward": {"rev-vdW-DF2_zero_point_change_to_the_top_eV": -0.03, "rev-vdW-DF2_prefactor_over_the_top_at_300_°C_per_s": "2.5e+11", "log10_rate_constant_per_s": {"rev-vdW-DF2": [12.4, 12.2, 12.1], "r²SCAN+rVV10": [12.0, 11.9, 11.8], "optB88-vdW": [12.1, 11.9, 11.8], "RPBE": [10.6, 10.7, 10.8], "range": [1.8, 1.5, 1.3], "range_without_RPBE": [0.4, 0.3, 0.3]}}, "backward": {"rev-vdW-DF2_zero_point_change_to_the_top_eV": -0.13, "rev-vdW-DF2_prefactor_over_the_top_at_300_°C_per_s": "1.1e+12", "log10_rate_constant_per_s": {"rev-vdW-DF2": [-4.1, -1.3, 0.7], "r²SCAN+rVV10": [-5.9, -2.8, -0.6], "optB88-vdW": [-4.1, -1.3, 0.7], "RPBE": [-7.9, -4.4, -2.0], "range": [3.8, 3.1, 2.7], "range_without_RPBE": [1.8, 1.5, 1.3]}}}, "in_rev-vdW-DF2": {"apart": {"HCl*": "no bond to the slab", "O*": "O to 2 Si", "Cl*": "Cl to 1 Si", "OH*": "O to 1 Si"}, "along_the_path": {"before": {"eV_against_the_top_on_the_structures_mesh": -0.06, "parting_Cl1–H2_Å": 1.33, "forming_H2–O3_Å": 1.79, "bonded": "O to 2 Si"}, "top": {"eV_against_the_top_on_the_structures_mesh": 0.0, "parting_Cl1–H2_Å": 1.47, "forming_H2–O3_Å": 1.35, "bonded": "O to 2 Si"}, "after": {"eV_against_the_top_on_the_structures_mesh": -0.35, "parting_Cl1–H2_Å": 2.12, "forming_H2–O3_Å": 1.01, "bonded": "Cl to 1 Si; O to 2 Si"}}, "at_the_top": {"bonds_to_the_slab_Å": {"O3–Si(s)": [1.77, 1.78]}, "own_bonds_Å": {"Cl1–H2": 1.47}, "bader_charge_e": -1.61, "bader_charges_e": {"Cl1": -0.53, "H2": 0.47, "O3": -1.55}, "work_function_eV": {"clean": 4.63, "with_it": 4.88}, "largest_move_of_a_slab_atom_Å": 0.57, "wavenumbers_cm-1": "238i 69 129 246 305 432 896 940 1024", "structure_Å": "Cl1 0.00 0.00 2.17; H2 -0.70 -1.10 1.49; O3 -1.14 -2.19 0.83; Si(s) -2.40 -2.62 -0.36; Si(s) 0.16 -3.04 -0.01"}}, "notes": ["In rev-vdW-DF2, optB88-vdW the top lies below the reactants or the products, so the barrier is only the rise to the higher of those."], "doubts": ["Some of these results are doubtful; see the notes after them."], "notes_on_the_results": {"doubts": ["O* moves distant atoms of the slab by up to 0.49 Å, so its energy may include a change of the face itself.", "The top moves distant atoms of the slab by up to 0.47 Å, so its energy may include a change of the face itself.", "The minimum just before the top, with the reactants side by side, lies 0.12 eV below them apart, so the barrier from there is that much higher."]}, "run_times": ["a search for a fragment's poses with the learned potential PET-MAD (86 atoms): 154 s on 16 vCPUs (AMD EPYC).", "a search for a step's saddles with the learned potential PET-MAD (87 atoms): 1,279 s on 16 vCPUs (AMD EPYC).", "rev-vdW-DF2 search for a saddle and its ends in our DFT code, with the learned potential PET-MAD choosing the steps, 2 runs (87 atoms): 252 to 699 s each on 16 vCPUs (AMD EPYC).", "rev-vdW-DF2 relaxation of a slab in our DFT code (84 atoms): 26 s on 16 vCPUs (AMD EPYC).", "rev-vdW-DF2 single point on a slab in our DFT code, with a search for lower electronic states, 3 runs (84 to 87 atoms): 16 to 248 s each on 16 vCPUs (AMD EPYC).", "r²SCAN+rVV10 single point on a slab in our DFT code, with a search for lower electronic states, 2 runs (84 to 87 atoms): 82 to 122 s each on 16 vCPUs (AMD EPYC).", "optB88-vdW single point on a slab in our DFT code, with a search for lower electronic states, 2 runs (84 to 87 atoms): 29 to 56 s each on 16 vCPUs (AMD EPYC).", "RPBE single point on a slab in our DFT code, with a search for lower electronic states, 2 runs (84 to 87 atoms): 19 to 39 s each on 16 vCPUs (AMD EPYC).", "searches for saddles and their ends with a learned potential, and not DFT (87 atoms): 27 s on one shared H100.", "rev-vdW-DF2 force constants of an adsorbate by finite differences in our DFT code (87 atoms): 229 s on 16 vCPUs (AMD EPYC)."]}